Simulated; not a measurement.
{"formula": "Ru3Al2Si3", "space_group": "P-1", "property": "point defect", "of": {"defect": "Dy on Ru's site", "site": ["Ru", "2i", 0.0399, 0.2886, 0.4217]}, "method": {"name": "r²SCAN supercell at one k-point, searched from several starting structures in PBEsol, corrected for its size, and set against HSE06's band edges, with the 4f electrons of Dy held in the core, as many as Dy³⁺ has", "program": "VASP 6.6.1, with our DFT code for the band edges and the permittivity, and pydefect 0.10.1 for the correction", "known_error": "This sort of defect wasn't checked systematically, but donors' levels deeper than 0.1 eV were 0.4 eV from measured ones on average, and anion vacancies' 0.6 eV; any level at which the 4f shell of Dy gains or loses an electron is missing, and so is any charge that needs one; formation energies were 0.5 eV off for Schottky and Frenkel pairs, nearly all in halides, and a like calculation of neutral oxygen vacancies was 0.8 eV off."}, "notes": ["Charges from +1 to −3 were calculated, in a supercell of 80 atoms whose images lie 10.5 Å apart. There, at one mean-value k-point, away from Γ, VASP relaxed 22 defect structures with PBEsol, and then, with r²SCAN, the best at each charge that the defect held. A relaxation stops, often at its first step in the second functional, once it is predicted to gain under 4 meV more in the first or 8 meV in the second, and that gain is counted. One that runs out of steps may have up to 50 meV left. The size correction (after Kumagai and Oba) uses a static permittivity of 35 to 43 by axis, from our DFT code's perturbation theory with r²SCAN. That functional gives this crystal a direct gap of only 0.19 eV, so the permittivity is a rough one, from a coarse k-mesh that avoids the points of high symmetry. Of three sites it is on the one that is lowest at a charge of +1, by 0.74 and 0.82 eV in PBEsol. Its other charges were started only there, and on another site its levels may differ.", "The 4f electrons of Dy are held in the core, so any band edge, level or trapping that they would bring is left out.", "The remaining notes are on the crystal's structure and ground state.", "In an intermetallic compound, boride, carbide or silicide of a transition metal, the gap in r²SCAN can be too wide as well as too narrow."], "caution": "Some of these results are doubtful; see the notes after them.", "structure": {"cell": {"a": 4.756, "b": 6.635, "c": 7.817, "alpha": 102.7, "beta": 106.35, "gamma": 100.59}, "sites": [["Ru", "2i", 0.0399, 0.2886, 0.4217], ["Ru", "2i", 0.1372, 0.32, 0.0571], ["Ru", "2i", 0.3683, 0.0269, 0.2343], ["Al", "2i", 0.048, 0.643, 0.2681], ["Al", "2i", 0.4219, 0.6749, 0.0592], ["Si", "2i", 0.1891, 0.9771, 0.8884], ["Si", "2i", 0.2657, 0.0253, 0.5227], ["Si", "2i", 0.4589, 0.5848, 0.6484]], "relaxed_in": "r²SCAN", "starting_structure": "a guess, made by putting other elements into another crystal's structure, and relaxing or resizing it with learned potentials"}, "values": {"host_band_gap_eV": 0.6, "stable_charges": [1, 0, -1], "transition_levels": [{"charges": "+1/0", "above_valence_band_eV": 0.23, "below_conduction_band_eV": 0.37}, {"charges": "0/-1", "above_valence_band_eV": 0.3, "below_conduction_band_eV": 0.3}], "formation_energy_with_fermi_level_at_valence_band_top_eV": {"+1": 4.06, "0": 4.29, "-1": 4.59, "-2": 5.24, "-3": 5.86}, "formation_energy_with_fermi_level_in_mid_gap_eV": 4.29, "growth_for_these_energies": {"favours_the_defect": "most", "chemical_potentials_from_elements_at_0_K_eV": {"Dy": -2.02, "Ru": -1.56}, "in_equilibrium_with": ["solid RuAl₂ from the Materials Project", "solid RuSi₂ from the Materials Project", "solid Dy₂Ru₃Si₅ (structure by analogy)"]}, "unpaired_electrons_outside_4f_shells": {"+1": 0, "0": 1, "-1": 0}, "capture_of_a_carrier": {"charge_before": -1, "captures": "hole", "zero_phonon_line_eV": 0.3, "relaxation_energy_eV": 0.09, "mean_phonon_energy_meV": null, "huang_rhys_factor": null, "classical_barrier_to_nonradiative_capture_eV": null, "emission_peak_if_radiative_eV": 0.21, "emission_width_at_300_K_eV": 0.16}}, "ground_state": {"method": "r²SCAN", "program": "our DFT code", "energy_above_hull_meV_per_atom": 0, "magnetic_order": "none"}, "notes_on_the_results": {"notes": ["Aligned by the mean electrostatic potential, HSE06's valence-band top lies 0.27 eV below r²SCAN's, and its conduction-band bottom 0.13 eV above r²SCAN's, whose gap is 0.21 eV with the supercell's settings. Unless it is said below, a deep level stays put while those edges move, so its depth changes by that edge's shift.", "At a charge of +1, it has 6 Si at 2.59 to 2.81 Å, 4 Ru at 2.78 to 3.09 Å and 2 Al at 2.81 to 2.85 Å, where Ru had 6 Si at 2.38 to 2.63 Å, 2 Al at 2.53 to 2.87 Å and 3 Ru at 2.94 to 3.09 Å, and lies 0.4 Å off the site. At a charge of 0, with one unpaired electron, it has 6 Si at 2.59 to 2.78 Å, 4 Ru at 2.81 to 3.07 Å and 2 Al at 2.81 Å, where Ru had 6 Si at 2.38 to 2.63 Å, 2 Al at 2.53 to 2.87 Å and 4 Ru at 2.94 to 3.09 Å, and lies 0.3 Å off the site. At a charge of −1, it has 6 Si at 2.59 to 2.77 Å, 2 Al at 2.78 to 2.82 Å and 4 Ru at 2.83 to 3.05 Å, where Ru had 6 Si at 2.38 to 2.63 Å, 2 Al at 2.53 to 2.87 Å and 4 Ru at 2.94 to 3.09 Å, and lies 0.3 Å off the site.", "At a charge of −1 the defect can capture a hole from the valence-band top, which frees 0.30 eV. The atoms then move, by 1.0 amu^½ Å in mass-weighted distance, and give 0.09 eV to phonons, so the emission peaks at 0.21 eV. Of that relaxation, 0.04 eV is the correction for the cell's size, mostly for the ions' polarisation beyond it. The motion and its forces are only those within the cell. They relax too little within the cell for the phonons' energy to be told from noise, but by a classical estimate the band is 0.16 eV wide at half its height at 300 K. As it came, that energy is 37 meV, for a Huang–Rhys factor of 2.6, which is only for information. The two states' parabolas cross 0.12 eV up, which is the classical barrier to capture without light. Any error in HSE06's gap passes into these energies. This isn't the light of a transition within Dy's own d or f shells, which wasn't calculated. With so little relaxation the barrier can't be told from noise either. In our tests in GaN, this method's emission peaks were 0.15 to 0.9 eV too low.", "At a charge of −2 and −3, where it isn't stable, the last carriers may be the band's own, which only so small a cell holds near the defect. The level (+1/0) lies inside r²SCAN's own valence band, and would leave the gap if it moved with that edge to HSE06's. The charge 0 is stable by only 0.04 eV, which is within this method's error, so it may not be stable at all. Only the nearest neighbours are listed, so longer bonds may be left out."]}, "run_times": {"this_property": ["Our DFT code, r²SCAN single point (16 atoms, 45 k-points): 10 s on 4 vCPUs (AMD EPYC).", "Our DFT code, HSE06 single point with band energies, 2 runs (16 atoms, 72 k-points): 4.1 min (bands at 5 k-points) and 4.9 min (bands at 7 k-points) on 16 vCPUs (AMD EPYC).", "Our DFT code, r²SCAN single point with band energies (16 atoms, 96 k-points, bands at 4 k-points): 7 s on 16 vCPUs (AMD EPYC).", "Our DFT code, r²SCAN DFPT permittivity and Born charges with their ground state (16 atoms, 45 k-points): 2.4 min on 16 vCPUs (AMD EPYC).", "Our DFT code, r²SCAN DFPT Γ-point phonons with their ground state (16 atoms, 45 k-points): 44 s on 16 vCPUs (AMD EPYC).", "pydefect, finite-size charge corrections, 28 runs: 2 to 3 s each on 4 vCPUs (AMD EPYC), summing to 78 s.", "Its runs, timed or not, include those on the perfect crystal, and any on an element, but not those behind its hull of competing phases."]}}